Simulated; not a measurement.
{"material": "amorphous Si₄₈Al₄₀Ca₁₂ oxynitride with 11% N", "family": "silicate glasses and oxynitrides", "design": {"base": "Si", "second": "Al", "second_percent": 40, "third": "Ca", "third_percent": 12, "fourth": null, "fourth_percent": 0, "nitrogen": 11}, "nominal_atomic_percent": {"Al": 15.43, "Ca": 4.63, "N": 6.76, "O": 54.67, "Si": 18.52}, "method": "One cell of this glass, which learned potentials quenched from the melt and DFT then relaxed. One cell's values scatter about the glass's. Springs kept the hot anions from pairing. So fast a quench leaves more disorder than a real glass has, and the composition may really crystallise or unmix. VASP then calculated the cells in r²SCAN+rVV10 at one k-point, without spin. A cell counts as relaxed if no force is over 0.15 eV/Å. A learned potential proposes how the ions follow a strain or a field, and directions in which it slides are pinned. That can leave one cell's modulus a fifth too high. The moduli are Voigt's averages, an upper bound. Neighbours are counted within 1.32 times the cation's usual distance to its three nearest anions, and their means are over the cations. The mean bond length averages each kind of bond's median. The formation energy is from the elements' crystals and molecules, whose runs had their own cutoff and k-meshes, with no correction. The electrons' responses are plain r²SCAN's. The spectrum is of independent electrons on a finer mesh, with the empty bands raised by HSE06's shift. Tauc's line is fitted where α is 30,000 to 200,000 per cm, and no gap is given where it ends well below the cells' lowest transitions. The index is at 633 nm, from ε∞ in a finite field, with that spectrum's dispersion.", "check_against_measurements": {"summary": "Against measurements on dense films and bulk glasses of oxides and oxynitrides, this method's mean error, and its root-mean-square error in a change, were: density 1% low and 5% (45 cases); Young's modulus 18% low and 21% (29 cases); index 1% high and 3% (34 cases); dielectric constant κ 3% low and 37% (76 cases); Tauc gap 13% low and 23% (31 cases, and 1 with no value). Over amorphous materials of all sorts, they were 1% high and 2% for 50 bond lengths, and 1% high and 13% for 53 coordination numbers. No formation energy or thermal conductivity was compared.", "properties": {"density": {"bar": "met", "least_change_taken_as_resolved": "12%"}, "Young's modulus": {"bar": "missed, with an error in a change of 21% (23% among films), against a bar of 11% and 64% for predicting no change", "least_change_taken_as_resolved": "26%"}, "refractive index": {"bar": "missed, with an error in a change of 4.1% among films, against a bar of 3.5% and 19% for predicting no change", "least_change_taken_as_resolved": "7%"}, "dielectric constant κ": {"bar": "missed, with an error in a change of 37% (45% among films), against a bar of 15% and 90% for predicting no change", "least_change_taken_as_resolved": "57%"}, "Tauc gap": {"bar": "missed, with an error in a change of 23%, against a bar of 9% and 39% for predicting no change", "least_change_taken_as_resolved": "26%"}, "mean bond length": {"bar": "missed, with an error in a change of 2.7% among films, against a bar of 2% and 22% for predicting no change", "least_change_taken_as_resolved": "4%"}, "mean coordination number": {"bar": "missed, with an error in a change of 13% (15% among films), against a bar of 10% and 69% for predicting no change", "least_change_taken_as_resolved": "17%"}}}, "atoms_in_the_cell": {"Al": 16, "Ca": 4, "N": 6, "O": 55, "Si": 18}, "density_g_per_cm3": 2.699, "youngs_modulus_gpa": 83.412, "mean_coordination": 4.316, "mean_bond_length_angstrom": 1.843, "formation_energy_ev_per_atom": -2.908, "static_dielectric_constant": 6.969, "refractive_index": 1.619, "tauc_gap_ev": 6.148, "bulk_modulus_gpa": 68.571, "shear_modulus_gpa": 32.149, "electronic_dielectric_constant": 2.583, "hse06_gap_between_levels_at_gamma_ev": 4.932, "failures": [], "structure_from_the_learned_potential": {"cubic_cell_side_angstrom": 10.849, "positions_angstrom": {"Al": [[1.188, 4.419, 8.066], [9.468, 8.806, 8.952], [6.516, 2.437, 6.823], [8.414, 1.188, 2.821], [5.95, 1.691, 1.019], [5.302, 5.48, 1.133], [8.242, 9.155, 4.405], [3.963, 3.252, 2.71], [3.603, 7.984, 9.239], [2.954, 1.475, 0.369], [7.709, 5.986, 9.591], [1.098, 4.832, 2.654], [8.086, 0.088, 9.979], [6.379, 3.154, 3.824], [6.918, 9.656, 1.793], [7.07, 5.362, 6.332]], "Ca": [[4.018, 5.862, 4.158], [10.412, 3.43, 0.276], [0.917, 7.446, 5.979], [4.46, 4.279, 9.054]], "N": [[5.125, 9.467, 1.781], [8.984, 7.303, 9.849], [0.396, 1.213, 3.823], [6.57, 0.053, 0.278], [8.609, 1.809, 9.515], [0.376, 2.863, 8.888]], "O": [[6.586, 8.851, 4.645], [8.268, 10.045, 8.344], [4.76, 10.745, 5.096], [9.124, 3.436, 7.331], [2.66, 4.259, 3.201], [0.043, 9.131, 8.021], [7.238, 5.894, 7.936], [8.701, 5.412, 5.63], [10.699, 3.597, 2.694], [5.472, 4.307, 2.689], [0.589, 8.588, 3.723], [8.792, 2.332, 4.074], [4.989, 8.868, 9.837], [7.701, 8.208, 1.339], [10.751, 3.589, 5.319], [0.698, 10.231, 1.703], [2.623, 8.343, 2.051], [6.696, 3.669, 5.498], [0.132, 5.409, 7.072], [4.845, 1.98, 6.725], [3.627, 10.808, 10.834], [2.547, 8.878, 8.103], [2.387, 10.416, 3.652], [4.804, 8.503, 6.556], [6.546, 3.277, 8.348], [4.261, 6.598, 8.301], [1.292, 10.141, 6.018], [4.723, 6.762, 2.176], [2.048, 5.155, 9.333], [4.16, 8.321, 4.076], [9.693, 1.327, 1.603], [2.416, 3.289, 7.452], [4.702, 2.395, 4.139], [2.992, 2.37, 9.741], [10.227, 7.653, 1.521], [9.067, 7.705, 3.956], [1.406, 1.804, 1.159], [6.315, 5.788, 10.661], [2.95, 6.615, 5.985], [9.951, 0.936, 7.311], [6.846, 1.956, 2.539], [2.757, 7.241, 10.582], [1.189, 5.212, 0.942], [3.772, 4.86, 0.437], [9.289, 9.693, 10.622], [9.016, 9.862, 5.769], [8.5, 4.377, 10.021], [2.616, 1.462, 5.392], [8.045, 10.343, 3.02], [4.235, 2.069, 1.455], [0.394, 6.139, 3.574], [6.364, 2.961, 10.811], [1.753, 0.564, 8.254], [5.461, 6.02, 5.893], [7.416, 0.998, 6.575]], "Si": [[4.229, 1.394, 5.396], [4.211, 8.264, 2.43], [5.113, 9.169, 5.122], [9.767, 2.241, 8.279], [1.937, 2.15, 8.526], [1.601, 9.36, 2.718], [0.368, 0.933, 2.062], [4.984, 9.965, 0.135], [7.503, 3.134, 9.673], [1.427, 9.938, 7.682], [9.822, 4.518, 6.308], [9.038, 8.123, 0.475], [1.577, 0.385, 4.807], [10.369, 2.713, 4.031], [4.362, 6.934, 6.737], [2.408, 5.697, 10.806], [10.388, 7.441, 3.124], [8.631, 0.036, 6.921]]}}, "structure_relaxed_by_dft": {"cubic_cell_side_angstrom": 10.825, "positions_angstrom": {"Al": [[1.189, 4.432, 8.037], [9.456, 8.788, 8.938], [6.493, 2.434, 6.821], [8.384, 1.18, 2.82], [5.93, 1.676, 1.03], [5.298, 5.463, 1.135], [8.219, 9.125, 4.395], [3.957, 3.235, 2.707], [3.598, 7.971, 9.223], [2.943, 1.467, 0.36], [7.7, 5.98, 9.565], [1.094, 4.82, 2.658], [8.078, 0.088, 9.968], [6.366, 3.145, 3.825], [6.903, 9.619, 1.794], [7.059, 5.353, 6.305]], "Ca": [[3.984, 5.82, 4.174], [10.394, 3.449, 0.27], [0.914, 7.439, 5.971], [4.43, 4.256, 9.017]], "N": [[5.109, 9.434, 1.78], [8.976, 7.287, 9.828], [0.387, 1.208, 3.794], [6.554, 0.045, 0.279], [8.594, 1.805, 9.484], [0.387, 2.864, 8.85]], "O": [[6.56, 8.835, 4.621], [8.258, 10.027, 8.332], [4.736, 10.726, 5.092], [9.1, 3.436, 7.307], [2.646, 4.228, 3.195], [0.044, 9.12, 7.994], [7.251, 5.882, 7.905], [8.678, 5.396, 5.578], [10.659, 3.599, 2.683], [5.467, 4.287, 2.676], [0.579, 8.585, 3.72], [8.762, 2.33, 4.072], [4.995, 8.843, 9.805], [7.685, 8.174, 1.336], [10.743, 3.58, 5.309], [0.687, 10.201, 1.678], [2.608, 8.306, 2.05], [6.677, 3.661, 5.498], [0.124, 5.415, 7.047], [4.82, 1.979, 6.733], [3.608, 10.769, 10.81], [2.55, 8.854, 8.083], [2.389, 10.408, 3.617], [4.803, 8.489, 6.56], [6.523, 3.269, 8.346], [4.257, 6.578, 8.298], [1.307, 10.108, 5.988], [4.702, 6.726, 2.19], [2.03, 5.16, 9.315], [4.133, 8.294, 4.083], [9.648, 1.327, 1.59], [2.435, 3.317, 7.431], [4.694, 2.39, 4.138], [3.004, 2.367, 9.71], [10.215, 7.616, 1.521], [9.039, 7.675, 3.95], [1.384, 1.798, 1.121], [6.322, 5.779, 10.648], [2.939, 6.599, 5.991], [9.933, 0.941, 7.277], [6.814, 1.935, 2.552], [2.748, 7.246, 10.565], [1.192, 5.213, 0.953], [3.769, 4.857, 0.424], [9.279, 9.677, 10.608], [8.996, 9.832, 5.755], [8.494, 4.372, 10.0], [2.594, 1.473, 5.378], [8.035, 10.308, 3.015], [4.215, 2.054, 1.454], [0.41, 6.13, 3.591], [6.367, 2.949, 10.813], [1.765, 0.574, 8.219], [5.451, 6.011, 5.88], [7.389, 0.996, 6.559]], "Si": [[4.208, 1.399, 5.396], [4.196, 8.231, 2.435], [5.091, 9.15, 5.117], [9.749, 2.243, 8.251], [1.947, 2.16, 8.491], [1.595, 9.34, 2.7], [0.351, 0.928, 2.035], [4.974, 9.934, 0.135], [7.493, 3.129, 9.665], [1.435, 9.92, 7.654], [9.797, 4.515, 6.28], [9.027, 8.097, 0.476], [1.571, 0.387, 4.778], [10.341, 2.708, 4.022], [4.358, 6.919, 6.734], [2.404, 5.7, 10.785], [10.368, 7.421, 3.127], [8.61, 0.035, 6.905]]}}, "run_times": ["melt and quench on the learned potential PET-MAD-S 1.6 (with VASP's single points, to correct its pressure), 6 runs (98 to 104 atoms): 5,871 to 11,592 s each on 4 vCPUs (AMD EPYC).", "r²SCAN+rVV10 relaxation in VASP, 6 runs (98 to 104 atoms): 281 to 499 s each on 16 vCPUs (AMD EPYC, Intel Xeon).", "r²SCAN response to a field in VASP, 4 runs (98 to 101 atoms): 882 to 1,683 s each on 16 vCPUs (AMD EPYC, Intel Xeon).", "r²SCAN+rVV10 force constants in VASP, 4 runs (98 to 101 atoms): 496 to 808 s each on 16 vCPUs (AMD EPYC, Intel Xeon).", "r²SCAN+rVV10 elastic constants in VASP, 6 runs (98 to 104 atoms): 701 to 1,183 s each on 16 vCPUs (AMD EPYC, Intel Xeon).", "HSE06 levels in VASP, 4 runs (98 to 101 atoms): 101 to 158 s each on 16 vCPUs (AMD EPYC, Intel Xeon).", "r²SCAN optical spectrum in VASP, 4 runs (98 to 101 atoms): 529 to 674 s each on 16 vCPUs (AMD EPYC, Intel Xeon)."]}